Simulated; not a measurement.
{"formula": "NaTlCdCl6", "space_group": "P-31c", "property": "orbital make-up of the electronic states", "method": {"name": "r²SCAN+rVV10, with Löwdin's projections of the states", "program": "our DFT code", "known_error": "In our tests on 61 crystals, our DFT code and VASP agreed within 0.05 eV on a centre and 1 point on a share nine times in ten, but another choice of orbitals often changes a share by 10 to 60% of itself, and typically moves a centre by 0.1 eV, or by 0.3 for an early metal's d and 0.7 for a metal's p."}, "notes": ["Our DFT code projects the states on free atoms' orbitals, made orthogonal by Löwdin's method, and our own script averages over energy, so counts and shares are approximate.", "A shell's centre is the mean energy of the middle 80% of its filled states, over all its element's atoms, and its marks are the means around their 10% and 90% points. Its count includes its share of the bonds, so a formally empty shell has one too.", "In our tests against measurement (in arXiv:1505.05245 and arXiv:2007.11150), r²SCAN put the d states of Zn and Cd 1.6 to 3.2 eV too high.", "Energies are from the valence-band top, and states are counted down to −17 eV. A shell may have gaps between its marks, so its centre is a mean and needn't be a level. Weight in a distant band can pull a mark far out, and the centre too.", "The shares of the highest filled and the lowest empty state are means over any states that are degenerate with them. Those within 0.3 eV can differ, since a flatter band nearby can outweigh that state.", "The rest of the states lies in shells that aren't named, such as most elements' outer s, or in no orbital, as between the atoms. Most metals' empty p shells aren't projected on, so their neighbours' counts and shares take in part of that weight.", "These states are calculated without spin–orbit coupling, which would split Tl 6p.", "The remaining notes are on the crystal's structure and ground state.", "The gap of a halide in r²SCAN+rVV10 is typically 25 to 35% too narrow, by our tests."], "structure": {"cell": {"a": 6.64, "c": 12.101}, "sites": [["Na", "2b", 0, 0, 0], ["Tl", "2c", "1/3", "2/3", 0.25], ["Cd", "2d", "2/3", "1/3", 0.25], ["Cl", "12i", 0.0025, 0.3528, 0.1278]], "relaxed_in": "r²SCAN+rVV10", "starting_structure": "a calculated one from the Alexandria database"}, "values": {"filled_shells": {"Tl 6s": {"electrons_per_atom": 1.0, "centre_eV": -5.55, "lower_mark_eV": -12.8, "upper_mark_eV": -4.8}, "Tl 6p": {"electrons_per_atom": 1.3, "centre_eV": null, "lower_mark_eV": null, "upper_mark_eV": -1.7}, "Cd 4d": {"electrons_per_atom": 10.0, "centre_eV": -6.22, "lower_mark_eV": -6.3, "upper_mark_eV": -5.7}, "Cl 3p": {"electrons_per_atom": 5.5, "centre_eV": -1.1, "lower_mark_eV": -3.1, "upper_mark_eV": -0.1}}, "shares_within_0.3_eV_of_the_valence_band_top_percent": {"Cl 3p": 97, "Cd 4d": 2, "the rest": 1}, "shares_within_0.3_eV_of_the_conduction_band_bottom_percent": {"Cl 3p": 48, "Tl 6s": 44, "the rest": 8}, "shares_of_the_highest_filled_state_percent": {"Cl 3p": 97, "Cd 4d": 3, "the rest": 1}, "shares_of_the_lowest_empty_state_percent": {"Tl 6s": 39, "Cl 3p": 38, "the rest": 23}}, "ground_state": {"method": "r²SCAN+rVV10", "program": "our DFT code", "energy_above_hull_meV_per_atom": 0, "magnetic_order": "none"}, "notes_on_the_results": {"notes": ["Part of Tl 6p lies far down, among the s bands, which pull its lower mark down to −13.6 eV, and can pull its centre too, which comes out at −6.73 eV, so neither is given as a value."]}, "run_times": {"this_property": ["Our DFT code, r²SCAN+rVV10 single point with density of states (18 atoms, 75 k-points, 500-point k-mesh for the density of states): 27 s on 16 vCPUs (Intel Xeon)."]}}